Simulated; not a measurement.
{"formula": "CoCrSbO6", "space_group": "P4_2nm", "property": "magnetic ground state among collinear orders", "method": {"name": "r²SCAN+U (U = 2.3 eV on Co and 1 eV on Cr)", "program": "dft", "known_error": "On oxides and halides with a U in our tests, it told rightly whether a magnet has a net moment or is an antiferromagnet in 158 of 184, missed measured ordered moments by 0.3 μB on average, and gave an order to 10 of 11 that really have none. Its competing phases and elements may have used any of our builds. Put on one zero, their energies agreed within 0.13 meV per atom in nine of ten, but about one magnetic run in fifty ended in another state."}, "notes": ["The moments are spins alone, and a site's is that within a sphere whose radius is about 0.4 of its atom's shortest bond.", "A label such as O2 counts that element's sites, in the structure's order.", "The values with spin–orbit coupling rest on a further run, with no atom moved and the spins started along c. All the others leave it out."], "caution": "Some of these results are doubtful; see the notes after them.", "structure": {"cell": {"a": 4.482, "c": 8.942}, "sites": [["Co", "2a", 0, 0, 0], ["Cr", "2a", 0, 0, 0.3331], ["Sb", "2a", 0, 0, 0.6657], ["O", "4c", 0.1886, 0.1886, 0.1666], ["O", "4c", 0.1995, 0.1995, 0.8372], ["O", "4c", 0.1979, 0.1979, 0.4956]], "relaxed_in": "r²SCAN+U (U = 2.3 eV on Co and 1 eV on Cr)", "starting_structure": "a calculated one from the Alexandria database"}, "values": {"magnetic_order": "antiferromagnetic", "kind_of_order_is_decided_in_this_method": true, "net_moment_μB_per_formula_unit": 0.0, "site_moments_μB": {"Cr": [1.76, -1.76], "O2": [0.06, -0.06]}, "with_spin_orbit": {"sizes_of_spin_moments_μB": {"Cr": 1.76}}, "without_it_on_the_same_k_points": {"sizes_of_spin_moments_μB": {"Cr": 1.76}}, "list_of_orders": [{"order": "the ground state's order (spins opposed in all of the Cr–Cr pairs at 4.48 Å and half at 5.48 Å)", "energy_meV_per_magnetic_atom": -1.8}, {"order": "parallel spins", "energy_meV_per_magnetic_atom": 0}, {"order": "spins opposed in half of the Cr–Cr pairs at 4.48 Å and half at 5.48 Å", "energy_meV_per_magnetic_atom": 2.2}, {"order": "spins opposed in none of the Cr–Cr pairs at 4.48 Å and half at 5.48 Å", "energy_meV_per_magnetic_atom": 4.4}]}, "ground_state": {"method": "r²SCAN+U", "program": "dft", "energy_above_hull_meV_per_atom": 54}, "notes_on_the_results": {"notes": ["By their coarse meshes of k-points, the list's energies can be several meV off.", "Spins are opposed in all of the Cr–Cr pairs at 4.48 Å and in half at 5.48 Å. The spins form (111) layers 1.5 Å apart, two up and two down.", "This is the lowest state found from 13 collinear starts. The list's distances and energies, per Cr, are from rougher runs with fewer k-points, on the structure relaxed from parallel spins. With the two compared states relaxed and with the full k-points, this state lies 3.0 meV per Cr below parallel spins. The list leaves out further states, from +8.8 up.", "The electrons with a U may settle in several states, and this is the lowest that a search found in this cell. The orbitals with a U have less symmetry than the starting structure, and the atoms were free to follow. A run that starts from free atoms' orbitals, with high parallel spins, ends instead in another insulating state with moments of 3.0 μB. That lies 57 meV per atom above the lowest state that a search of the orbitals finds, with both on a starting guess that a learned potential had relaxed and DFT hadn't.", "In our tests on oxides of tetravalent or pentavalent Cr, so narrow a gap in r²SCAN with a U was typically a quarter of HSE06's. So it may be several times too narrow, though the only one that we could set against measurement was too wide."]}}